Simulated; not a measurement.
{"formula": "C14H15NO", "space_group": "P-1", "property": "band gap", "method": {"name": "HSE06, without phonons or spin–orbit coupling, but for the values that name the coupling", "program": "dft", "known_error": "In our tests on crystals of molecules or rare-gas atoms, HSE06's gap was 2 to 4.6 eV narrower than our G₀W₀'s and 3.8 narrower than one measured band gap, though 0.3 above one edge of absorption."}, "notes": ["Coordinates of k are in the reciprocal axes of the conventional cell."], "structure": {"cell": {"a": 6.36, "b": 8.991, "c": 9.606, "alpha": 96.25, "beta": 92.09, "gamma": 102.97}, "sites": [["C", "2i", 0.0004, 0.2192, 0.2499], ["C", "2i", 0.0023, 0.6341, 0.6878], ["C", "2i", 0.1901, 0.474, 0.3512], ["C", "2i", 0.1966, 0.1793, 0.2242], ["C", "2i", 0.1989, 0.0216, 0.1535], ["C", "2i", 0.2207, 0.4193, 0.9412], ["C", "2i", 0.2399, 0.1892, 0.6123], ["C", "2i", 0.2745, 0.3088, 0.8311], ["C", "2i", 0.3859, 0.4343, 0.3277], ["C", "2i", 0.3885, 0.2885, 0.2636], ["C", "2i", 0.3968, 0.1419, 0.6822], ["C", "2i", 0.4176, 0.2175, 0.8219], ["C", "2i", 0.4104, 0.8308, 0.097], ["C", "2i", 0.4449, 0.9582, 0.3313], ["H", "2i", 0.0509, 0.3872, 0.9646], ["H", "2i", 0.0562, 0.938, 0.182], ["H", "2i", 0.1505, 0.8657, 0.7784], ["H", "2i", 0.1544, 0.6028, 0.668], ["H", "2i", 0.1813, 0.0216, 0.0393], ["H", "2i", 0.1865, 0.5879, 0.3999], ["H", "2i", 0.1659, 0.1672, 0.5071], ["H", "2i", 0.2498, 0.5347, 0.9084], ["H", "2i", 0.256, 0.744, 0.0941], ["H", "2i", 0.3184, 0.4239, 0.0377], ["H", "2i", 0.2975, 0.9007, 0.3796], ["H", "2i", 0.4439, 0.8528, -0.0106], ["H", "2i", 0.4596, 0.7431, 0.7562], ["H", "2i", 0.4935, 0.9294, 0.6081], ["H", "2i", 0.4638, 0.483, 0.6398], ["O", "2i", 0.1631, 0.2917, 0.7023], ["N", "2i", 0.3983, 0.9751, 0.1828]], "relaxed_in": "r²SCAN+rVV10", "starting_structure": "a measured one from the Crystallography Open Database"}, "values": {"band_gap_eV": 4.66, "gap_type": "indirect", "valence_top_at": "zone-boundary point k = (0.5, −0.5, 0)", "conduction_bottom_at": "Γ", "least_direct_gap_eV": 4.72, "least_direct_gap_at": "Γ", "band_gap_with_spin_orbit_eV": 4.67}, "ground_state": {"method": "r²SCAN+rVV10", "program": "dft", "energy_above_hull_meV_per_atom": 199, "band_gap_eV": 3.66, "magnetic_order": "none"}, "notes_on_the_results": {"notes": ["The gap with spin–orbit coupling is HSE06's, plus the 0.01 eV that the coupling adds to the gap in r²SCAN on this structure."]}, "run_times": {"this_property": ["HSE06 single point with band energies (62 atoms, 12 k-points, bands at 8 k-points): 37 s on 16 vCPUs (AMD EPYC).", "r²SCAN single point, 2 runs (62 atoms): 7 s (24 k-points) and 18 s (80 k-points) on 16 vCPUs (AMD EPYC).", "r²SCAN single point with band energies, 2 runs (62 atoms, 24 k-points): 21 s (bands at 84 k-points) and 21 s (bands at 67 k-points) on 16 vCPUs (AMD EPYC).", "r²SCAN+SOC single point with band energies (62 atoms, 24 k-points, with a search for the band edges over many further k-points): 25 s on 16 vCPUs (AMD EPYC).", "Together these used 34 vCPU-minutes.", "Of these, the runs added for a study of the band edges with spin–orbit coupling (methods run: r²SCAN, r²SCAN+SOC) used 25 vCPU-minutes.", "A calculation may also rest on runs that weren't added for it."]}}